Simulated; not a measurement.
{"property": "core-level binding energies and their shifts (XPS)", "surface": "α-cristobalite SiO₂(101) with 4.9 single silanols per nm²", "species": "What this step leaves on the surface.", "step": "Ligand's removal by a hydrogen atom, on α-cristobalite SiO₂(101) with 4.9 single silanols per nm²: first AlMe₃ monomer binds at O–H and loses Me as CH₄; and in this step an H atom takes the grafted group's Me, as CH₄", "equation": "O–AlMe₂* + H → O–AlMe* + CH₄", "notation": "A star marks what is bound to the surface. The atoms before a grafted atom count the surface's hydrogens that its ligands have taken, and it may be bonded to more. Me is methyl.", "molecules": ["AlMe₃, trimethylaluminium (TMA)", "H, hydrogen atom", "CH₄, methane"], "structure_from": "r²SCAN+rVV10 in our DFT code relaxed it, after a search with a learned potential. In that functional the step's energy is -0.96 eV, where a negative one is downhill. That doesn't show that the step occurs, and the product may have lower forms.", "series": ["Core levels after a step on several surfaces: first AlMe₃ monomer binds at X–H and loses Me as CH₄; and in this step an H atom takes the grafted group's Me, as CH₄, changing the surface", "Core levels after a step on α-cristobalite SiO₂(101) with 4.9 single silanols per nm²: first MMe₃ binds at O–H and loses Me as CH₄; and in this step an H atom takes the grafted group's Me, as CH₄, changing the central atom M", "Core levels after a step on α-cristobalite SiO₂(101) with 4.9 single silanols per nm²: first AlL₃ binds at O–H and loses L as HL; and in this step an H atom takes the grafted group's L, as HL, changing the ligand L", "Core levels after a step on α-cristobalite SiO₂(101) with 4.9 single silanols per nm²: first a precursor of Al binds at O–H and loses Me as CH₄; and in this step an H atom takes the grafted group's Me, as CH₄, changing the rest of the precursor"], "slab": "The slab was cut from the bulk crystal, with two sheets of tetrahedra. Its lowest layers are held at the bulk's places, and their cut bonds are capped with H. Its top was annealed with the learned potential PET-MAD-S 1.6, and r²SCAN+rVV10 then chose among several forms. Here its cell has 64 O, 32 Si, 18 H, Al and C in all, on 1.63 nm², which makes 0.61 of the added species per nm².", "definition": "A binding energy is the energy that takes one electron out of that atom's core shell, with the other electrons relaxed and the nuclei held, as in the main line of an X-ray photoelectron spectrum (XPS). It counts from the clean face's vacuum level, with the substrate's own lines held where they are on the clean face, as spectra are aligned in practice. A measured spectrum counts from the sample's Fermi level, and so lies several eV lower, so it's the distances between the lines here, the substrate's included, that compare with one. A shift is this line less the other, so that a positive one is a higher binding energy. Its initial-state part is the change in the depth of the shell's Kohn–Sham level without a hole, and its final-state part is the rest, which is negative where the hole is better screened. Satellites, multiplets and vibrations are left out.", "method": "Plane-wave PAW DFT in VASP 6.6.1, in r²SCAN, HSE06 and PBEsol, all on that one structure, with a cutoff of 450 eV, real-space projectors, Gaussian smearing of 0.05 eV, the Γ point, and the Coulomb kernel cut off across the vacuum. The PAW files are O, Si_GW, H, Al_GW and C. Each energy is the difference of two self-consistent total energies, with and without the hole (ΔSCF). The hole is spherical and has no spin, and the rest of the core is frozen. The runs are spin-polarised, with the total moment held at 1 μB. The electron leaves the slab. Our own classical correction turns the thin slab, with a hole in every cell, into a thick solid with one hole. It treats the hole as a charge in a layered dielectric (after Komsa and Pasquarello, Phys. Rev. Lett. 110, 095505, 2013), whose permittivity is the slab's own answer to a field in r²SCAN. With a hole the bands' fillings are held, with few or no empty bands, so VASP's warnings of too few bands and of their order are expected. The energy is minimised until a step gains under 3 meV, or for at most 21 steps (twice, if those still gain over 30), in PBEsol from the ground state's orbitals, and then in each other functional from the last one's. That aims at the state which grows out of the ground state, though where the hole pulls an empty level down, electrons can drift into it. Charges are Bader's, from critic2, and count the hole's own. They're only a rough guide to a shift, since a hole makes its atom's basin swell, and the border between two atoms of one element moves easily. So a species' gain of Bader electrons overstates what the hole draws from the slab, most of all where its atom is bonded to the surface. A bond here is a distance within about 0.4 Å of the sum of two covalent radii. For H that is 0.3 Å, so a line's fragment may be named without an H that bridges to the surface.", "scale": "The calculation gives only differences, so each functional is made to match one measured line of each element, which no shift depends on: Al 2p3/2 at 72.7 eV from the Fermi level in aluminium (as given by Preobrajenski et al., 2021), with HSE06 made to match r²SCAN on AlCl3 gas instead; C 1s at 290.84 eV in CH4 gas (as given by Wang and Chong, 2025); O 1s at 539.9 eV in H2O gas (as given by Ozaki et al., 2016); Si 2p3/2 at 107.1 eV in SiH4 gas (our estimate from the 107.3 eV that Ozaki et al., 2016 give for Si 2p, which we take for the doublet's centre). ", "known_errors": "Our lab check was on OH, water and small molecules on oxides, half of them on TiO₂. r²SCAN missed 14 measured shifts between two lines of one element in one sample by 0.30 eV on average, or 11% of their mean size (HSE06 by 0.31 eV and PBEsol by 0.29 eV), and by 1.1 at most, and had the right sign in 14 of the 14 of 0.2 eV or more. It missed 4 distances between lines of unlike elements by 0.34 eV on average, or 0.16% (HSE06 by 0.26 eV and PBEsol by 0.53 eV), and by 0.5 at most. That met our own marks. It had no case like this one, with such a species on this sort of substrate, so these values' errors may be larger. The scale of Al is set in a metallic crystal, and carries over to other materials less well. On such scales r²SCAN's binding energies of gases were off from measurements by -0.1 to +0.1 eV for Sn, -1.2 to -0.3 eV for Ti, -1.1 to -0.3 eV for Cr, +0.3 to +0.4 eV for Fe and +0.2 to +0.9 eV for Co (at most 0.3%), and no other element was tested. A distance between such a line and another element's has that error too, and shifts between like compounds should be surer. On the molecules by which we chose the PAW files, r²SCAN's shifts differed on average from those of all-electron PySCF, whose whole core relaxes, by 0.15 eV for Al (6%; 6 molecules; 0.09 eV in the final-state part alone), 0.05 eV for C (1%; 10 molecules; 0.03 eV in the final-state part alone), 0.03 eV for O (2%; 8 molecules; 0.05 eV in the final-state part alone) and 0.18 eV for Si (7%; 6 molecules; 0.11 eV in the final-state part alone). In tests on a few insulators and semiconductors, a line moved by 0.03 eV on average and 0.16 at most with the holes twice as far apart, at the same coverage (21 holes, in PBEsol); by 0.03 eV on average and 0.10 at most with a thicker slab (9 holes, in PBEsol); by 0.01 eV on average and 0.08 at most with a finer k-mesh (15 holes, in PBEsol); by 0.03 eV on average and 0.13 at most with a cutoff of 600 eV and exact projectors (9 holes, in r²SCAN). Between our thin slabs of one compound, the distance of the substrate's own lines from each other varies by up to about 0.4 eV (0.7 in SrTiO₃). No shift of a surface species from a free molecule was checked against measurements, and such a one also has the error of the face's vacuum level. The lines are for this coverage, and include the field of the species in the other cells. In three PBEsol tests outside metals, a quarter of the coverage moved a line by 0.14 to 0.37 eV, or 14 to 27% of the species' change to the vacuum level. A line also depends on its structure: bonds 0.02 Å shorter moved one molecule's Hf 4f by 0.22 eV.", "substrate": {"about": "Its own lines are of a hole on one atom near the clean slab's middle, which is only 4 Å under its outermost atoms, moved by their initial-state shifts to the mean of that element's atoms there.", "binding_energy_eV": {"Si 2p3/2": {"r²SCAN": 108.64, "HSE06": 108.69, "PBEsol": 108.4}, "O 1s": {"r²SCAN": 537.97, "HSE06": 537.95, "PBEsol": 537.94}}, "electronic_permittivity_in_the_slab's_middle_in_r²SCAN": 2.2, "change_of_the_vacuum_level_from_the_clean_face's_in_r²SCAN_eV": 0.02}, "lines": [{"line": "Al 2p3/2", "atom": "Al1", "which_is": "Al in CH3Al, bonded to C, and to 2 O of the surface", "atoms_like_it_with_itself": 1, "bond_lengths_ang": {"C": [1.97], "surface O": [1.75, 2.03]}, "height_over_the_clean_face's_outermost_heavy_atom_ang": 0.9, "binding_energy_eV": {"r²SCAN": 79.48, "HSE06": 79.47, "PBEsol": 79.44}, "shifts": [{"from": "free AlMe3's Al bonded to 3 C", "eV": {"r²SCAN": 0.14, "HSE06": 0.17, "PBEsol": 0.12}, "initial-state_part_in_r²SCAN_eV": 1.02, "final-state_part_in_r²SCAN_eV": -0.88}], "in_r²SCAN": {"bader_charge_without_and_with_the_hole_e": [1.66, 2.01], "species'_gain_of_bader_electrons_with_the_hole": 0.33, "moment_without_and_with_the_hole_muB": [0.21, 0.35], "correction_for_the_hole's_images_already_included_eV": 2.14}}, {"line": "C 1s", "atom": "C2", "which_is": "C in CH3Al, bonded to 3 H and Al", "atoms_like_it_with_itself": 1, "bond_lengths_ang": {"H": [1.09, 1.09, 1.1], "Al": [1.97]}, "height_over_the_clean_face's_outermost_heavy_atom_ang": 1.8, "binding_energy_eV": {"r²SCAN": 289.09, "HSE06": 289.13, "PBEsol": 289.21}, "shifts": [{"from": "free AlMe3's C bonded to 3 H and Al", "eV": {"r²SCAN": -0.37, "HSE06": -0.35, "PBEsol": -0.33}, "initial-state_part_in_r²SCAN_eV": 0.46, "final-state_part_in_r²SCAN_eV": -0.83}], "in_r²SCAN": {"bader_charge_without_and_with_the_hole_e": [-0.68, -1.35], "species'_gain_of_bader_electrons_with_the_hole": 0.13, "correction_for_the_hole's_images_already_included_eV": 2.23}}, {"line": "O 1s", "atom": "O3", "which_is": "surface O bonded to H and Si, and to Al of the species", "atoms_like_it_with_itself": 1, "bond_lengths_ang": {"H": [0.98], "Si": [1.68], "species Al": [2.03]}, "hydrogen_bonds": ["donated to O, 2.23 Å from the H"], "height_over_the_clean_face's_outermost_heavy_atom_ang": -0.1, "binding_energy_eV": {"r²SCAN": 539.58, "HSE06": 539.56, "PBEsol": 539.47}, "shifts": [{"from": "the substrate's own line", "eV": {"r²SCAN": 1.61, "HSE06": 1.61, "PBEsol": 1.52}, "initial-state_part_in_r²SCAN_eV": 1.51, "final-state_part_in_r²SCAN_eV": 0.1}], "in_r²SCAN": {"bader_charge_without_and_with_the_hole_e": [-1.55, null], "correction_for_the_hole's_images_already_included_eV": 2.06}}, {"line": "O 1s", "atom": "O4", "which_is": "surface O bonded to Si, and to Al of the species", "atoms_like_it_with_itself": 1, "bond_lengths_ang": {"Si": [1.59], "species Al": [1.75]}, "height_over_the_clean_face's_outermost_heavy_atom_ang": -0.3, "binding_energy_eV": {"r²SCAN": 536.61, "HSE06": 536.56, "PBEsol": 536.66}, "shifts": [{"from": "the substrate's own line", "eV": {"r²SCAN": -1.36, "HSE06": -1.39, "PBEsol": -1.28}, "initial-state_part_in_r²SCAN_eV": -1.05, "final-state_part_in_r²SCAN_eV": -0.31}], "in_r²SCAN": {"bader_charge_without_and_with_the_hole_e": [-1.64, -0.92], "correction_for_the_hole's_images_already_included_eV": 2.03}}], "agreement_of_the_functionals": {"shifts_whose_sign_they_agree_on": 4, "shifts_whose_sign_they_disagree_on": 0, "their_mean_span": "0.07 eV, or 8% of the shifts' mean size"}, "clean_face's_top_atoms'_binding_energies_in_r²SCAN_eV": ["O bonded to H and Si, 0.3 Å deep: 538.52", "O bonded to 2 Si, 1.3 Å deep: 538.13", "O bonded to 2 Si, 1.9 Å deep: 538.04", "O bonded to 2 Si, 2.9 Å deep: 537.98"], "structure": {"about": "In Å, with z along the outward normal. The atoms with lines are numbered, and the rest of the species and the slab's nearest atoms follow.", "cell_ang": [[12.857, 0.0, 0.0], [-2.052, 12.692, 0.0], [0.0, 0.0, 21.0]], "atoms": ["Al1 0.00 0.00 0.00", "C2 0.06 1.74 0.92", "O3 1.77 0.09 -0.98", "O4 -1.24 -0.06 -1.23", "H 0.78 1.72 1.75", "H -0.90 2.03 1.36", "H 0.41 2.54 0.25", "H 2.17 -0.80 -0.94", "Si -1.62 -0.69 -2.64", "Si 2.14 0.93 -2.39", "H -1.41 2.92 -0.39", "O 0.82 1.79 -2.68", "O -1.15 0.36 -3.81", "O 2.38 -0.21 -3.50", "O -0.84 -2.10 -2.85", "O -3.19 -1.04 -2.88", "O 3.41 1.90 -2.22", "O -2.03 3.50 -0.85", "O 2.09 -3.00 -1.32", "Si -0.38 1.78 -3.79", "H 1.62 -3.32 -0.54", "O 4.53 -1.41 -2.63", "Si 3.41 -1.43 -3.79"]}, "run_times": ["the ground state of a slab in VASP, in PBEsol and then r²SCAN and then HSE06, with its answer to a field (116 atoms): 1,722 s on 16 vCPUs (Intel Xeon).", "a core hole of a slab in VASP, in PBEsol and then r²SCAN and then HSE06, 4 runs (116 atoms): 1,136 to 2,289 s each on 16 vCPUs (AMD EPYC, Intel Xeon)."]}